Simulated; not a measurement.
{"formula": "CsRaP", "space_group": "Pnma", "property": "electric field gradients and quadrupole couplings", "method": {"name": "r²SCAN+rVV10", "program": "dft", "known_error": "In our tests on 74 crystals, 83 quadrupole couplings of various elements lay typically 10% from the measured ones, and within 25% four times in five, though small ones can be far off."}, "notes": ["The gradients are for atoms at rest. Vzz is the tensor's principal value of largest size. A coupling is the size of eQVzz/h, for the isotope's tabulated quadrupole moment Q (Stone, IAEA, INDC(NDS)-0833, 2021).", "We haven't compared a gradient at Ra with measurement, so the known error doesn't cover it.", "The values leave out spin–orbit coupling.", "The remaining notes are on the crystal's structure and ground state.", "Nearly all the compounds of Ra from which the hull is built are copies of like elements' compounds, so a missing competing phase is likelier than usual.", "The gap in r²SCAN+rVV10 is typically 20 to 30% too narrow, by our tests."], "caution": "Some of these results are doubtful; see the notes after them.", "structure": {"cell": {"a": 9.135, "b": 5.518, "c": 9.559}, "sites": [["Cs", "4c", 0.0166, 0.25, 0.1676], ["Ra", "4c", 0.154, 0.25, 0.5845], ["P", "4c", 0.2955, 0.25, 0.899]], "relaxed_in": "r²SCAN+rVV10", "starting_structure": "a guess, made by putting other elements into another crystal's structure, with its cell estimated from like compounds, by learned potentials and a fit to DFT's volumes"}, "values": {"sites": {"Cs": {"Vzz_1e21_V_per_m2": 4.07, "asymmetry": 0.91, "Vzz_axis": "at 50° to its shortest bond (to P)", "isotope": "133Cs", "quadrupole_coupling_size_MHz": 0.337, "highest_NQR_line_MHz": 0.066}, "Ra": {"Vzz_1e21_V_per_m2": 15.8, "asymmetry": 0.42}, "P": {"Vzz_1e21_V_per_m2": 0.6, "asymmetry": 0.1}}}, "ground_state": {"method": "r²SCAN+rVV10", "program": "dft", "energy_above_hull_meV_per_atom": 0, "magnetic_order": "none"}, "notes_on_the_results": {"notes": ["Where the asymmetry is near 1, Vzz's sign and axis say little."]}, "run_times": {"this_property": ["r²SCAN+rVV10 single point with electric field gradients (12 atoms, 90 k-points): 39 s on 4 vCPUs (Intel Xeon)."]}}